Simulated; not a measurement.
{"formula": "Y4CuAl12", "space_group": "Im-3m", "property": "relaxed structure and formation energy", "method": {"name": "r²SCAN", "program": "dft", "known_error": "On alloys and other crystals with few anions or none in our tests, it missed measured formation enthalpies by 0.05 eV per atom and volumes by 1.5% on average. Its competing phases and elements may have used any of our builds. Put on one zero, their energies agreed within 0.13 meV per atom in nine of ten, but about one magnetic run in fifty ended in another state."}, "notes": ["A learned potential took the relaxation's first steps, and DFT finished it. No distortion of lower symmetry was looked for, except any that an order of spins or orbitals brings, so the crystal may be unstable against one.", "The hull is built from a list of measured and predicted phases of these elements, in the same method. Most of those were relaxed by a learned potential and then loosely by DFT, which in a few left the potential's cell as it was.", "In our tests the cohesive energies of 22 transition metals missed by 0.4 eV per atom on average, and a compound carries its elements' errors in proportion.", "The states at the Fermi level are averaged over about 0.1 eV.", "A label such as Al1 counts that element's sites, in the structure's order.", "The formation energy is relative to hcp Y (ferromagnetic in r²SCAN, unlike the real metal; the moments lower that metal by about 40 meV per Y atom), fcc Cu and fcc Al.", "Our list of phases has no other structure of this formula, so none was compared."], "values": {"formation_energy_eV_per_atom": -0.441, "energy_above_hull_meV_per_atom": 32, "cohesive_energy_eV_per_atom": 4.17, "band_gap_eV": 0.0, "states_at_fermi_level_per_eV_per_atom": 0.31, "unenhanced_sommerfeld_coefficient_mJ_per_K2_per_mol_of_atoms": 0.74, "density_g_per_cm3": 3.88, "volume_Å3_per_atom": 18.7, "magnetic_order": "none", "dimensions_of_bonding": 3, "is_polar": false, "nearest_neighbours_Å": {"Cu–Al": 2.5, "Al–Al": 2.8, "Y–Al": 3.04}, "neighbours": {"Y": "12 Al (6 at 3.04 and 6 at 3.06 Å) [cuboctahedron]", "Cu": "6 Al at 2.50 Å [octahedron]", "Al1": "8 Al (4 at 2.80 and 4 at 3.04 Å) and 4 Y at 3.04 Å [cuboctahedron]", "Al2": "1 Cu at 2.50 Å, 4 Al at 2.80 Å and 4 Y at 3.06 Å"}, "shortest_distances_of_other_pairs_Å": {"Y–Cu": 3.72}, "lowest_mixture_of_other_formulas": [{"formula": "YAl3", "space_group": "P6_3/mmc", "share_of_atoms": 0.706, "formation_energy_eV_per_atom": -0.468, "structure_is_from": "the Materials Project"}, {"formula": "YCuAl3", "space_group": "I4mm", "share_of_atoms": 0.294, "formation_energy_eV_per_atom": -0.487, "structure_is_by_analogy": true}], "energy_above_that_mixture_meV_per_atom": 32}, "structure": {"cell": {"a": 8.598}, "sites": [["Y", "8c", 0.25, 0.25, 0.25], ["Cu", "2a", 0, 0, 0], ["Al", "12d", 0.25, 0, 0.5], ["Al", "12e", 0.2913, 0, 0]], "relaxed_in": "r²SCAN", "before_relaxation": {"source": "a calculated one from the Alexandria database", "space_group": "Im-3m", "cell": {"a": 8.645}, "sites": [["Y", "8c", 0.25, 0.25, 0.25], ["Cu", "2a", 0, 0, 0], ["Al", "12d", 0.25, 0, 0.5], ["Al", "12e", 0.292, 0, 0]]}}, "notes_on_the_results": {"notes": ["The relaxed crystal is itself among the listed phases, one from Alexandria.", "No moments survive from a start with parallel spins."]}, "run_times": {"relaxation_and_ground_state": ["The learned potential PET-MAD, first guess at the structure, which DFT may not use (17 atoms): 11 s on 4 vCPUs (Intel Xeon).", "r²SCAN single point, 4 runs (17 atoms): from 6 s (5×5×5 k-mesh, light settings) to 12 s (7×7×7 k-mesh) on 4 vCPUs (AMD EPYC), summing to 39 s.", "r²SCAN relaxation (17 atoms, 5×5×5 k-mesh, 5 steps): 10 s on 16 vCPUs (AMD EPYC).", "r²SCAN single point with band energies (17 atoms, 6×6×6 k-mesh, bands at 47 k-points): 9 s on 16 vCPUs (AMD EPYC).", "Together these used 8.4 vCPU-minutes."]}}